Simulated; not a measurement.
{"formula": "EuZnH4", "space_group": "Pnma", "property": "magnetic ordering temperature, exchange couplings and magnons", "method": {"name": "r²SCAN+U (U = 5.4 eV on Eu) linear response, with a classical Monte Carlo", "program": "The DFT code and UppASD 6.0.2", "known_error": "It gave 0.5 to 2.9 times the measured one, and came within a quarter for none."}, "notes": ["These values belong to the calculated collinear order, which may well not be the real one, and another order would have others.", "The spins are turned slightly, with all the electrons free to relax, and the energy is mapped on E = −Σ J e·e over pairs of unit vectors, so a positive J favours parallel spins.", "The model leaves out anisotropy, which can hold a collinear order against a small gain.", "The Curie–Weiss temperature is much rougher than an ordering temperature, and can have the wrong sign where couplings compete.", "A coupling's neighbours are the number of such pairs that an atom of its first site has, on average.", "With the same couplings, quantum spins S would have mean-field and Curie–Weiss temperatures (S + 1)/S times as large as these classical ones.", "The model leaves out the spins' dipolar energy, which matters where they order at a few kelvin.", "With a U the couplings and magnons may still be too strong. Classical spins order too low, which can hide that in the temperature.", "The remaining notes are on the crystal's structure and ground state.", "r²SCAN can make the volume of a compound of divalent Eu 5% too small.", "r²SCAN puts europium's filled 4f states too high, so the real gap may be much wider than r²SCAN's.", "r²SCAN can choose the wrong magnetic order, or give one to a crystal that really has none."], "caution": "Some of these results are doubtful; see the notes after them.", "structure": {"cell": {"a": 8.299, "b": 4.899, "c": 6.545}, "sites": [["Eu", "4c", 0.1862, 0.25, 0.1524], ["Zn", "4c", 0.0509, 0.25, 0.6816], ["H", "4c", 0.1962, 0.25, 0.5174], ["H", "4c", 0.3604, 0.25, 0.8645], ["H", "8d", 0.0838, 0.5144, 0.8317]], "relaxed_in": "r²SCAN", "starting_structure": "a guess, made by putting other elements into another crystal's structure, and relaxing or resizing it with learned potentials"}, "values": {"curie_temperature_K": null, "mean_field_temperature_K": null, "curie_weiss_temperature_K": 7.4, "model_keeps_the_order": false, "magnon_bandwidth_meV": null, "mean_spins_with_what_they_induce_μB": {"Eu": 7.0}, "chief_couplings": [{"pair": "Eu–Eu", "distance_Å": 4.22, "neighbours": 4, "J_meV": 0.44}, {"pair": "Eu–Eu", "distance_Å": 4.34, "neighbours": 2, "J_meV": -0.02}, {"pair": "Eu–Eu", "distance_Å": 4.42, "neighbours": 2, "J_meV": 0.27}, {"pair": "Eu–Eu", "distance_Å": 4.9, "neighbours": 2, "J_meV": 0.28}, {"pair": "Eu–Eu", "distance_Å": 6.55, "neighbours": 6, "J_meV": -0.14}, {"pair": "Eu–Eu", "distance_Å": 6.71, "neighbours": 2, "J_meV": -0.14}]}, "ground_state": {"method": "r²SCAN", "program": "dft", "energy_above_hull_meV_per_atom": 0, "magnetic_order": "ferromagnetic"}, "notes_on_the_results": {"notes": ["Europium's couplings are weak, so they can be sensitive to the PAW data, to the U, and to the orbitals on which that acts, which here are orthogonalised pseudo-atomic ones.", "In this calculation it is an insulator.", "All of one atom's couplings add up to: Eu +1.90 meV. The model fades them out between 7 and 14 Å, and each sum is of the faded ones, though the chief couplings are given whole.", "Cooled in UppASD, the model ends in another collinear order, 0.30 meV per spin below this order. That gain is 23.7% of the cooled state's energy. In that state the Eu–Eu pairs at 4.42 Å that are parallel in this order have a mean cosine of −1.00, and the Eu–Eu pairs at 6.55 Å that are parallel in this order have a mean cosine of −0.33.", "In a classical Monte Carlo (UppASD) the cooled state orders at 6.6 K, against 9.6 K in mean field. Since that state isn't the collinear order that was calculated, neither of its temperatures is given as a value. Couplings from small turns may not hold so far from the calculated order, so they suggest only that turning some spins would lower it.", "The response is on a k-mesh of 90 points, with a smearing of 0.05 eV."]}, "run_times": {"this_property": ["r²SCAN+U single point (24 atoms, 60 k-points, spin-polarised, light settings): 24 s on 4 vCPUs (Intel Xeon).", "r²SCAN+U single point with exchange couplings (24 atoms, 90 k-points, spin-polarised): 6.2 min on 8 vCPUs (Intel Xeon).", "UppASD, classical Heisenberg Monte Carlo temperature scan with the model's ground state (4 spins and 348 couplings per cell, supercells of some thousands of spins): 2.5 min on 2 vCPUs (Intel Xeon).", "Together these used 56 vCPU-minutes."]}}